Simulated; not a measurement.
{"formula": "CaAu2Ga5", "space_group": "Immm", "property": "electric field gradients and quadrupole couplings", "method": {"name": "r²SCAN", "program": "dft", "known_error": "These runs use's own PAW data, which differ from the ground state's."}, "notes": ["The gradients are for atoms at rest. Vzz is the tensor's principal value of largest size. A coupling is the size of eQVzz/h, for the isotope's tabulated quadrupole moment Q (Stone, IAEA, INDC(NDS)-0833, 2021). A site's number counts its element's sites in the structure's order.", "Spin–orbit coupling is left out, which can move the gradients at and beside Au. In our tests it moved some heavy elements' by next to nothing, and Bi's in Bi₂Se₃ by over half."], "caution": "Some of these results are doubtful; see the notes after them.", "structure": {"cell": {"a": 4.065, "b": 7.483, "c": 10.048}, "sites": [["Ca", "2a", 0, 0, 0], ["Au", "4j", 0.5, 0, 0.2404], ["Ga", "2d", 0.5, 0, 0.5], ["Ga", "8l", 0, 0.1891, 0.364]], "relaxed_in": "r²SCAN", "starting_structure": "a calculated one from the Alexandria database"}, "values": {"sites": {"Ca": {"Vzz_1e21_V_per_m2": 2.77, "asymmetry": 0.02, "isotope": "43Ca", "quadrupole_coupling_size_MHz": 2.73, "highest_NQR_line_MHz": 0.586}, "Au": {"Vzz_1e21_V_per_m2": 10.0, "asymmetry": 0.66, "Vzz_axis": "along a", "isotope": "197Au", "quadrupole_coupling_size_MHz": 133, "highest_NQR_line_MHz": 71.0}, "Ga1": {"Vzz_1e21_V_per_m2": -3.92, "asymmetry": 0.24, "isotope": "69Ga", "quadrupole_coupling_size_MHz": 16.2, "highest_NQR_line_MHz": 8.18}, "Ga2": {"Vzz_1e21_V_per_m2": -4.62, "asymmetry": 0.48, "isotope": "69Ga", "quadrupole_coupling_size_MHz": 19.1, "highest_NQR_line_MHz": 9.91}}}, "ground_state": {"method": "r²SCAN", "program": "dft", "energy_above_hull_meV_per_atom": 80, "magnetic_order": "none"}, "notes_on_the_results": {"notes": ["By Löwdin's projections in the DFT code, Au's d orbitals hold 9.55 electrons, and dxy + dx²−y² − (dxz + dyz)/2 − dz² is −0.02, with z along the axis of Vzz. These counts move charge from anions to cations, so they compare only between sites with like neighbours, and to about 0.03 electron. A positive imbalance makes Vzz more positive, but uneven p orbitals, which aren't counted, often outweigh it.", "The gradient at Au is less sure than the known error says. Those of linear gold(I) were 11 to 38% too small, and those of square-planar gold(III) up to 1.9 mm/s off, most of all where the measured one is near zero.", "At Ca, Ga1 and Ga2, a coarser mesh of k-points may change the gradient by up to a quarter, or by 0.04 × 10²¹ V/m² where it is small."]}, "run_times": {"this_property": ["r²SCAN single point with electric field gradients (8 atoms, 2,560 k-points): 2.3 min on 4 vCPUs (Intel Xeon).", "r²SCAN single point with electric field gradients on a coarser k-mesh as a check (8 atoms, 1,536 k-points): 86 s on 4 vCPUs (Intel Xeon).", "r²SCAN single point (8 atoms, 576 k-points): 30 s on 4 vCPUs (AMD EPYC).", "Together these used 17 vCPU-minutes."]}}